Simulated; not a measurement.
{"series": "surface segregation, as the dopant changes (its sublattice: anion sites; crystal: AlN; face: (0001)-2×2 with N adatoms; cover: H)", "what_changes": "the dopant", "about": "These values are gathered from the members' own records, and the series may have further members that aren't given here. A pair of members is compared in the methods that have both. The methods disagree on it if two put it in opposite orders, each by more than any stated margin, and it's otherwise too close to tell if one is within that margin. Signs are counted likewise. A percentage is null where the mean size is within the margin. Agreement between methods doesn't show that they're right.", "quantities": [{"quantity": "the segregation energy from a deep layer to the lowest site in the outermost layer of the atoms that it replaces, with any cover left in place, in eV", "methods_and_checks": ["Plane-wave PAW DFT on slabs in VASP 6.6.1, with no zero-point terms. The structures were relaxed with r²SCAN+rVV10, and any other method is a single point on those. This sort of step missed our check against measurements. Against 6 measured segregation enthalpies on Si(001) and Ge(001), r²SCAN+rVV10 was off by 0.29 eV on average (53% of their mean size), and too low in 4. On the same structures the error was 0.30 eV (53%) in HSE06-D3(BJ), 0.26 eV (47%) in rev-vdW-DF2, 0.28 eV (51%) in RPBE. Of 9 differences over 0.3 eV between those cases, r²SCAN+rVV10 had the right sign in 8, and was off by 0.39 eV (72%) on average. The references are all one laboratory's, from growth that may not have reached equilibrium, and no compound was checked. These checks, and any counts of repeated searches, are from calculations in our DFT code, another code. On our DFT code's structures for 81 cases, VASP's barriers and energies differed from that code's by a mean 0.016 eV in r²SCAN+rVV10 (1.4% of their mean size), by 0.009 eV or less in HSE06-D3(BJ) and RPBE (under 1%), and by 0.031 eV in rev-vdW-DF2 (3%). In the 38 quickest of 64 cases that were repeated whole, r²SCAN+rVV10's values differed by a median 0.013 eV (1%). But three of those searches ended with another path or site, and had values up to fourfold, or 1.5 eV, apart. RPBE has no dispersion term, so can put a state that dispersion binds, as it does a large adsorbed molecule, far too high. The methods' agreement is therefore also counted without it. "], "members": [{"member": "As", "note": "Its own record lists a doubt.", "r²SCAN+rVV10": -4.47, "HSE06-D3(BJ)": -4.16, "rev-vdW-DF2": -4.33, "RPBE": -4.44}, {"member": "P", "r²SCAN+rVV10": -3.59, "HSE06-D3(BJ)": -3.3, "rev-vdW-DF2": -3.43, "RPBE": -3.47}, {"member": "Sb", "note": "Its own record lists a doubt.", "r²SCAN+rVV10": -7.86, "HSE06-D3(BJ)": -7.23, "rev-vdW-DF2": -7.45, "RPBE": -7.58}], "agreement": {"margin": 0.03, "all methods but RPBE": {"on_each_member's_sign": {"agree": 3, "disagree": 0}, "on_each_pair's_order": {"agree": 3, "disagree": 0}}, "all methods": {"on_each_member's_sign": {"agree": 3, "disagree": 0}, "on_each_pair's_order": {"agree": 3, "disagree": 0}}, "HSE06-D3(BJ) against r²SCAN+rVV10": {"on_each_member's_sign": {"agree": 3, "disagree": 0}, "on_each_pair's_order": {"agree": 3, "disagree": 0}, "mean_difference": 0.41, "mean_absolute_difference_as_percent_of_the_mean_size": 7.7, "mean_absolute_difference_in_changes_between_members_as_percent_of_their_mean_size": 8.0}, "rev-vdW-DF2 against r²SCAN+rVV10": {"on_each_member's_sign": {"agree": 3, "disagree": 0}, "on_each_pair's_order": {"agree": 3, "disagree": 0}, "mean_difference": 0.237, "mean_absolute_difference_as_percent_of_the_mean_size": 4.5, "mean_absolute_difference_in_changes_between_members_as_percent_of_their_mean_size": 6.3}, "RPBE against r²SCAN+rVV10": {"on_each_member's_sign": {"agree": 3, "disagree": 0}, "on_each_pair's_order": {"agree": 3, "disagree": 0}, "mean_difference": 0.143, "mean_absolute_difference_as_percent_of_the_mean_size": 2.7, "mean_absolute_difference_in_changes_between_members_as_percent_of_their_mean_size": 5.9}}}, {"quantity": "the segregation energy from a deep layer to the lowest site in the second outermost layer of the atoms that it replaces, with any cover left in place, in eV", "methods_and_checks": ["Plane-wave PAW DFT on slabs in VASP 6.6.1, with no zero-point terms. The structures were relaxed with r²SCAN+rVV10, and any other method is a single point on those. This sort of step missed our check against measurements. Against 6 measured segregation enthalpies on Si(001) and Ge(001), r²SCAN+rVV10 was off by 0.29 eV on average (53% of their mean size), and too low in 4. On the same structures the error was 0.30 eV (53%) in HSE06-D3(BJ), 0.26 eV (47%) in rev-vdW-DF2, 0.28 eV (51%) in RPBE. Of 9 differences over 0.3 eV between those cases, r²SCAN+rVV10 had the right sign in 8, and was off by 0.39 eV (72%) on average. The references are all one laboratory's, from growth that may not have reached equilibrium, and no compound was checked. These checks, and any counts of repeated searches, are from calculations in our DFT code, another code. On our DFT code's structures for 81 cases, VASP's barriers and energies differed from that code's by a mean 0.016 eV in r²SCAN+rVV10 (1.4% of their mean size), by 0.009 eV or less in HSE06-D3(BJ) and RPBE (under 1%), and by 0.031 eV in rev-vdW-DF2 (3%). In the 38 quickest of 64 cases that were repeated whole, r²SCAN+rVV10's values differed by a median 0.013 eV (1%). But three of those searches ended with another path or site, and had values up to fourfold, or 1.5 eV, apart. RPBE has no dispersion term, so can put a state that dispersion binds, as it does a large adsorbed molecule, far too high. The methods' agreement is therefore also counted without it. "], "members": [{"member": "As", "note": "Its own record lists a doubt.", "r²SCAN+rVV10": -4.87, "HSE06-D3(BJ)": -4.78, "rev-vdW-DF2": -4.44, "RPBE": -4.45}, {"member": "P", "r²SCAN+rVV10": -4.11, "HSE06-D3(BJ)": -4.03, "rev-vdW-DF2": -3.71, "RPBE": -3.68}, {"member": "Sb", "note": "Its own record lists a doubt.", "r²SCAN+rVV10": -7.91, "HSE06-D3(BJ)": -7.38, "rev-vdW-DF2": -7.36, "RPBE": -7.67}], "agreement": {"margin": 0.03, "all methods but RPBE": {"on_each_member's_sign": {"agree": 3, "disagree": 0}, "on_each_pair's_order": {"agree": 3, "disagree": 0}}, "all methods": {"on_each_member's_sign": {"agree": 3, "disagree": 0}, "on_each_pair's_order": {"agree": 3, "disagree": 0}}, "HSE06-D3(BJ) against r²SCAN+rVV10": {"on_each_member's_sign": {"agree": 3, "disagree": 0}, "on_each_pair's_order": {"agree": 3, "disagree": 0}, "mean_difference": 0.233, "mean_absolute_difference_as_percent_of_the_mean_size": 4.1, "mean_absolute_difference_in_changes_between_members_as_percent_of_their_mean_size": 11.8}, "rev-vdW-DF2 against r²SCAN+rVV10": {"on_each_member's_sign": {"agree": 3, "disagree": 0}, "on_each_pair's_order": {"agree": 3, "disagree": 0}, "mean_difference": 0.46, "mean_absolute_difference_as_percent_of_the_mean_size": 8.2, "mean_absolute_difference_in_changes_between_members_as_percent_of_their_mean_size": 3.9}, "RPBE against r²SCAN+rVV10": {"on_each_member's_sign": {"agree": 3, "disagree": 0}, "on_each_pair's_order": {"agree": 3, "disagree": 0}, "mean_difference": 0.363, "mean_absolute_difference_as_percent_of_the_mean_size": 6.5, "mean_absolute_difference_in_changes_between_members_as_percent_of_their_mean_size": 5.0}}}]}